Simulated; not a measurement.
{"formula": "La2Ni5Ga3", "space_group": "Ibam", "property": "electric field gradients and quadrupole couplings", "method": {"name": "r²SCAN", "program": "our DFT code", "known_error": "In our tests on 74 crystals, 83 quadrupole couplings of various elements lay typically 10% from the measured ones, and within 25% four times in five, though small ones can be far off."}, "notes": ["The gradients are for atoms at rest. Vzz is the tensor's principal value of largest size. A coupling is the size of eQVzz/h, for the isotope's tabulated quadrupole moment Q (Stone, IAEA, INDC(NDS)-0833, 2021). A site's number counts its element's sites in the structure's order."], "caution": "Some of these results are doubtful; see the notes after them.", "structure": {"cell": {"a": 9.838, "b": 11.731, "c": 5.795}, "sites": [["La", "8j", 0.238, 0.1265, 0], ["Ni", "4a", 0, 0, 0.25], ["Ni", "8g", 0, 0.2787, 0.25], ["Ni", "8j", 0.1499, 0.3844, 0], ["Ga", "4b", 0.5, 0, 0.25], ["Ga", "8j", 0.1021, 0.863, 0]], "relaxed_in": "r²SCAN", "starting_structure": "a calculated one from the Alexandria database"}, "values": {"sites": {"La": {"Vzz_1e21_V_per_m2": 1.08, "asymmetry": 0.78, "isotope": "139La", "quadrupole_coupling_size_MHz": 5.39, "highest_NQR_line_MHz": 1.08}, "Ni1": {"Vzz_1e21_V_per_m2": 3.26, "asymmetry": 0.21, "isotope": "61Ni", "quadrupole_coupling_size_MHz": 12.8, "highest_NQR_line_MHz": 6.44}, "Ni2": {"Vzz_1e21_V_per_m2": 1.83, "asymmetry": 0.78, "isotope": "61Ni", "quadrupole_coupling_size_MHz": 7.18, "highest_NQR_line_MHz": 3.94}, "Ni3": {"Vzz_1e21_V_per_m2": 1.9, "asymmetry": 0.99, "isotope": "61Ni", "quadrupole_coupling_size_MHz": 7.43, "highest_NQR_line_MHz": 4.28}, "Ga1": {"Vzz_1e21_V_per_m2": 5.09, "asymmetry": 0.13, "Vzz_axis": "along c", "isotope": "69Ga", "quadrupole_coupling_size_MHz": 21.0, "highest_NQR_line_MHz": 10.6}, "Ga2": {"Vzz_1e21_V_per_m2": 2.57, "asymmetry": 0.43, "Vzz_axis": "along c", "isotope": "69Ga", "quadrupole_coupling_size_MHz": 10.6, "highest_NQR_line_MHz": 5.48}}}, "ground_state": {"method": "r²SCAN", "program": "our DFT code", "energy_above_hull_meV_per_atom": 60, "magnetic_order": "none"}, "notes_on_the_results": {"notes": ["By Löwdin's projections, Ga1's p orbital along the axis of Vzz holds 0.71 electrons, and the two across it 0.86 each on average; Ga2's p orbital along the axis of Vzz holds 0.79 electrons, and the two across it 0.86 each on average. These counts move charge from anions to cations, so they compare only between sites with like neighbours, and to about 0.03 electron. In our tests an imbalance of under 0.2 electron followed the gradient poorly.", "The gradient at Ni1, Ni2 and Ni3 is less sure than the known error says. In our repeats of gradients over 0.3 × 10²¹ V/m² that passed our other checks, our DFT code's and VASP's sizes differed by over a quarter at 17 of 48 sites of Ni and 12 of 44 of Ir, against 4% of all others.", "At La, Ni1, Ni2 and Ni3, a coarser mesh of k-points may change the gradient by up to a quarter, or by 0.04 × 10²¹ V/m² where it is small.", "Where the asymmetry is near 1, Vzz's sign and axis say little."]}, "run_times": {"this_property": ["Our DFT code, r²SCAN single point with electric field gradients, 2 runs (20 atoms): 24 s (288 k-points) and 56 s (576 k-points) on 16 vCPUs (AMD EPYC).", "Our DFT code, r²SCAN single point (20 atoms, 288 k-points): 26 s on 16 vCPUs (AMD EPYC).", "Together these used 28 vCPU-minutes."]}}